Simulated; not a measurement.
{"formula": "CsB3O5", "space_group": "P2_12_12_1", "property": "relaxed structure and ground state", "method": {"name": "r²SCAN+D3", "program": "dft", "in_general": "The crystal is relaxed with density functional theory in a plane-wave PAW code, using r²SCAN+D3, with spin. That is r²SCAN, a meta-GGA functional, with the D3(BJ) correction for dispersion forces. DFT starts from a learned potential's guess (PET-MAD or PET-OMat) where that lies near the starting structure, and from the starting structure too where the guess goes far. A few collinear magnetic orders are tried wherever a moment survives, and the relaxation keeps the starting symmetry unless such an order lowers it. All this is at 0 K, for perfectly ordered crystals, without zero-point energy, spin–orbit coupling or a Hubbard U. D3 adds an attraction between pairs of atoms, whose strength goes by their elements and their numbers of neighbours. It is used with Becke–Johnson damping and without its three-body term. D4 has one, but its pair terms differ too, since they depend on charges and have other fitted numbers. In the binding between layers, chains or molecules, that difference outweighed the triples in about half of 38 crystals that we compared. For some elements the pairs' strength can change abruptly with the number of neighbours, which put steps of up to 75 meV per atom in the energies of their measured crystals as we scaled the cells. Such steps turned up with Cr, Mn, Fe, Co, Ni, Ge, Mo, Tc, Ru, Pd, In, Sn, W, Re, Tl and Pb, though seldom with some of them."}, "structure": {"cell": {"a": 6.417, "b": 8.537, "c": 8.724}, "sites": [["Cs", "4a", 0.031, 0.2443, 0.1295], ["B", "4a", 0.0261, 0.9245, 0.8094], ["B", "4a", 0.0801, 0.1487, 0.6497], ["B", "4a", 0.2296, 0.6306, 0.0296], ["O", "4a", 0.028, 0.7729, 0.7632], ["O", "4a", 0.0725, 0.5664, 0.9479], ["O", "4a", 0.1282, 0.4763, 0.5901], ["O", "4a", 0.1664, 0.0306, 0.7534], ["O", "4a", 0.2523, 0.214, 0.559]], "relaxed_in": "r²SCAN+D3", "starting_structure": "a measured one from the Crystallography Open Database", "before_relaxation": {"space_group": "P2_12_12_1", "cell": {"a": 6.213, "b": 8.521, "c": 9.17}, "sites": [["Cs", "4a", 0.0196, 0.2412, 0.1293], ["B", "4a", 0.0288, 0.9247, 0.8051], ["B", "4a", 0.0755, 0.149, 0.6477], ["B", "4a", 0.2342, 0.629, 0.0306], ["O", "4a", 0.0376, 0.772, 0.7672], ["O", "4a", 0.0857, 0.5656, 0.9435], ["O", "4a", 0.127, 0.4786, 0.5974], ["O", "4a", 0.1679, 0.0306, 0.7449], ["O", "4a", 0.248, 0.2147, 0.5589]]}}, "values": {"volume_Å3_per_atom": 13.27, "density_g_per_cm3": 3.41, "formation_energy_eV_per_atom": -2.607, "band_gap_eV": 6.18, "least_direct_gap_eV": 6.18, "magnetic_order": "none"}, "measured": ["Measured at an unlisted temperature: a = 6.213 Å, b = 8.521 Å and c = 9.170 Å (Krogh-Moe, Acta Crystallographica B, 1974; COD 2105428). The relaxed volume is 1.6% smaller. In the measured cell, the relaxed fractional coordinates put every atom within 0.10 Å of its measured place."], "notes_on_the_results": {"notes": ["Relaxed CsB₃O₅: space group P2_12_12_1, 36 atoms in the primitive cell, 13.27 Å³ per atom, 3.41 g/cm³", "Neighbours: Cs has 8 O at 3.06 to 3.46 Å [2 more O at 3.78 to 3.85 Å]. B1 and B3 have 3 O at 1.35 to 1.39 Å. B2 has 4 O (1 at 1.46, 1 at 1.47 and 2 at 1.48 Å). O1 has 2 B at 1.36 and 1.48 Å (122° apart) and 2 Cs at 3.06 and 3.46 Å. O2 and O5 have 2 B at 1.35 to 1.48 Å (123 to 127° apart) and 1 Cs at 3.18 to 3.27 Å. O3 and O4 have 2 B at 1.37 to 1.46 Å (115 to 120° apart) and 2 Cs at 3.15 to 3.25 Å. The shortest Cs–B distance is 3.55 Å and Cs–Cs 3.93 Å.", "Formation energy: −2.607 eV per atom, from bcc Cs (space group Im-3m), α-rhombohedral B (space group R-3m) and O₂ molecules.", "Magnetism: no moments survive from a start with parallel spins.", "Band gap (r²SCAN+D3): 6.18 eV, direct, at Γ."]}, "run_times": {"this_calculation": ["The learned potential PET-MAD, first guess at the structure, which DFT may not use (36 atoms): 16 s on 4 vCPUs (Intel Xeon).", "r²SCAN+D3 single point, 2 runs (36 atoms): 10 s (24 k-points, spin-polarised) and 11 s (72 k-points) on 16 vCPUs (AMD EPYC).", "r²SCAN+D3 relaxation (36 atoms, 24 k-points, 12 steps): 26 s on 16 vCPUs (AMD EPYC).", "r²SCAN+D3 single point with band energies (36 atoms, 24 k-points, bands at 57 k-points): 27 s on 16 vCPUs (Intel Xeon).", "r²SCAN+D3 single point with band energies (36 atoms, 24 k-points, bands at 4 k-points): 15 s on 4 vCPUs (AMD EPYC).", "s-dftd3, D3 dispersion energies at several volumes (36 atoms): 1 s on 4 vCPUs (AMD EPYC).", "Together these used 22 vCPU-minutes."]}}